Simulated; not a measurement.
{"formula": "CuPdO2", "space_group": "Pmna", "property": "phonon spectrum", "method": {"name": "harmonic phonons by finite displacements in r²SCAN", "program": "Our DFT code for the forces and phonopy 4.13 for the interpolation, with our own scripts for the force constants and sums", "known_error": "In our tests of r²SCAN on magnetic insulators, mostly with a U, the highest optical frequency at Γ, without any longitudinal shift, was typically 1% from the measured one and at worst 35% (17 crystals), and the entropy, which lacks the spins' part, up to 22% too low (4)."}, "notes": ["The force constants are from frozen waves at 9 distinct wavevectors, on a superlattice that is at least 11 Å across.", "The LO–TO splitting is from Born charges and ε∞ found by perturbation theory in our DFT code with PBEsol+U, on the crystal as relaxed in PBEsol+U, with a U of 7 eV on Cu, so the longitudinal modes and the highest frequency are less sure than the rest.", "The optical frequencies at Γ are without the shift of the longitudinal modes.", "The sums over the modes are given whether or not the crystal survives to each temperature, and leave out anharmonicity, thermal expansion and the spins' part.", "An instability between the calculated wavevectors could be missed, as could a weak one to a uniform strain.", "The Debye temperature is that of a Debye spectrum with the same mean frequency, and can lie far from the usual one, which rests on the sound waves.", "The dispersion's lines are in the reciprocal axes of the conventional cell, and run from Γ up to the wave that doubles the primitive cell. A point with * is interpolated, which is least sure for the lowest branches, and can make a real mode imaginary. At ζ = 0 the longitudinal modes have their shift for that direction.", "Wavevectors q are in the reciprocal axes of the conventional cell.", "The remaining notes are on the crystal's structure and ground state.", "r²SCAN can choose the wrong magnetic order, or give one to a crystal that really has none."], "caution": "The crystal's structure or ground state is in some doubt; see the notes after the results.", "structure": {"cell": {"a": 5.247, "b": 4.184, "c": 4.214}, "sites": [["Cu", "2a", 0, 0, 0], ["Pd", "2c", 0.5, 0.5, 0], ["O", "4g", 0.25, 0.2333, 0.25]], "relaxed_in": "r²SCAN", "starting_structure": "a calculated one from the Materials Project"}, "values": {"has_imaginary_modes": false, "highest_frequency_cm-1": 635, "optical_frequencies_at_gamma_cm-1": [112, 155, 170, 177, 209, 210, 249, 299, 328, 342, 399, 477, 487, 503, 514, 515, 542, 547, 600, 630, 632], "highest_longitudinal_frequency_at_gamma_cm-1": 633, "frequencies_at_zone_boundary_cm-1": {"q = (1/2, 0, 0)": [54, 54, 117, 117, 140, 140, 193, 193, 217, 217, 282, 282, 451, 451, 479, 479, 492, 492, 514, 514, 568, 568, 633, 633], "q = (0, 1/2, 1/2)": [73, 73, 132, 132, 149, 149, 163, 163, 197, 197, 294, 294, 434, 434, 467, 467, 498, 498, 526, 526, 566, 566, 634, 634], "q = (0, 1/2, 0)": [96, 111, 113, 120, 148, 148, 188, 193, 220, 244, 252, 258, 421, 452, 470, 471, 502, 524, 532, 552, 555, 559, 620, 635], "q = (0, 0, 1/2)": [110, 110, 114, 114, 148, 148, 185, 185, 241, 241, 244, 244, 409, 409, 494, 494, 513, 513, 539, 539, 556, 556, 632, 632], "q = (1/2, 1/2, 1/2)": [111, 111, 114, 114, 146, 146, 174, 174, 221, 221, 317, 317, 393, 393, 468, 468, 527, 527, 533, 533, 564, 564, 616, 616], "q = (1/2, 0, 1/2)": [120, 120, 125, 125, 169, 169, 173, 173, 225, 225, 256, 256, 448, 448, 489, 489, 490, 490, 536, 536, 586, 586, 593, 593], "q = (1/2, 1/2, 0)": [122, 122, 128, 128, 167, 167, 170, 170, 235, 235, 246, 246, 431, 431, 502, 502, 509, 509, 513, 513, 584, 584, 599, 599]}, "dispersion_cm-1": {"(ζ, 0, 0)": {"ζ = 0": [0, 0, 0, 112, 155, 170, 177, 210, 212, 249, 299, 328, 342, 399, 477, 487, 503, 514, 516, 542, 547, 625, 630, 632], "ζ = 1/8*": [15, 17, 57, 114, 151, 164, 171, 209, 211, 251, 293, 321, 358, 405, 477, 485, 507, 514, 517, 539, 542, 626, 627, 631], "ζ = 1/4*": [31, 34, 112, 120, 140, 148, 160, 205, 208, 259, 276, 309, 390, 421, 477, 482, 513, 514, 517, 529, 533, 612, 628, 632], "ζ = 3/8*": [46, 48, 124, 124, 134, 150, 161, 200, 206, 249, 270, 296, 427, 441, 478, 480, 502, 509, 514, 515, 546, 591, 631, 633], "ζ = 1/2": [54, 54, 117, 117, 140, 140, 193, 193, 217, 217, 282, 282, 451, 451, 479, 479, 492, 492, 514, 514, 568, 568, 633, 633]}, "(0, ζ, 0)": {"ζ = 0": [0, 0, 0, 112, 157, 170, 186, 209, 210, 249, 299, 332, 342, 399, 477, 487, 503, 514, 515, 547, 577, 599, 630, 632], "ζ = 1/8*": [18, 34, 48, 114, 159, 171, 186, 199, 213, 243, 294, 324, 353, 405, 480, 491, 505, 510, 513, 545, 576, 596, 628, 634], "ζ = 1/4*": [42, 66, 93, 116, 161, 173, 175, 191, 221, 229, 280, 303, 379, 420, 488, 497, 499, 503, 519, 541, 571, 586, 624, 635], "ζ = 3/8*": [72, 94, 118, 127, 144, 158, 178, 206, 210, 233, 264, 276, 406, 439, 481, 483, 497, 517, 535, 535, 564, 572, 621, 635], "ζ = 1/2": [96, 111, 113, 120, 148, 148, 188, 193, 220, 244, 252, 258, 421, 452, 470, 471, 502, 524, 532, 552, 555, 559, 620, 635]}, "(0, 0, ζ)": {"ζ = 0": [0, 0, 0, 117, 155, 174, 177, 209, 210, 250, 299, 328, 342, 399, 477, 487, 503, 514, 515, 542, 581, 599, 630, 633], "ζ = 1/8*": [20, 36, 50, 118, 155, 176, 177, 201, 211, 245, 293, 320, 353, 401, 484, 490, 502, 513, 517, 540, 577, 596, 631, 633], "ζ = 1/4*": [45, 69, 95, 120, 156, 177, 177, 183, 218, 233, 278, 298, 375, 405, 497, 498, 499, 508, 527, 533, 569, 586, 632, 632], "ζ = 3/8*": [76, 97, 121, 129, 145, 155, 178, 191, 225, 229, 261, 270, 396, 410, 494, 501, 505, 516, 526, 540, 555, 572, 632, 633], "ζ = 1/2": [110, 110, 114, 114, 148, 148, 185, 185, 241, 241, 244, 244, 409, 409, 494, 494, 513, 513, 539, 539, 556, 556, 632, 632]}}, "density_of_states": {"bin_width_cm-1": 40, "percent_of_modes": [0, 2, 7, 14, 9, 8, 5, 4, 0, 1, 7, 3, 14, 10, 6, 8]}, "mean_frequency_cm-1": 348, "mean_frequency_by_element_cm-1": {"Cu": 212, "Pd": 201, "O": 489}, "debye_temperature_of_the_mean_frequency_K": 667, "widest_gap_cm-1": 14, "branch_groups": [{"branches": 12, "range_cm-1": [0, 332], "kinetic_energy_percent": {"Cu": 46, "Pd": 45}}, {"branches": 2, "range_cm-1": [342, 452], "kinetic_energy_percent": {"O": 94}}, {"branches": 10, "range_cm-1": [466, 635], "kinetic_energy_percent": {"O": 90}}], "zero_point_energy_meV_per_atom": 64.7, "vibrational_free_energy_meV_per_atom": {"50 K": 64, "100 K": 63, "200 K": 53, "298 K": 36, "600 K": -52, "1000 K": -224}, "vibrational_entropy_J_per_K_mol_atoms": {"50 K": 1.3, "100 K": 5.1, "200 K": 13.1, "298 K": 20.0, "600 K": 35.1, "1000 K": 47.2}, "isochoric_heat_capacity_J_per_K_mol_atoms": {"50 K": 3.1, "100 K": 8.1, "200 K": 15.2, "298 K": 19.2, "600 K": 23.2, "1000 K": 24.3}, "isochoric_specific_heat_at_298_K_J_per_g_K": 0.381, "mean_on_site_force_constant_N_per_m": {"Cu": 217, "Pd": 352, "O": 239}, "rms_displacement_along_one_axis_at_298_K_Å": {"Cu": 0.079, "Pd": 0.069, "O": 0.079}, "rms_displacement_along_one_axis_at_0_K_Å": {"Cu": 0.04, "Pd": 0.033, "O": 0.051}, "rms_displacement_by_axis_at_298_K_Å": {"Cu": {"a": 0.066, "b": 0.085, "c": 0.085}, "Pd": {"a": 0.06, "b": 0.074, "c": 0.073}, "O": {"a": 0.068, "b": 0.084, "c": 0.084}}}, "ground_state": {"method": "r²SCAN", "program": "our DFT code", "energy_above_hull_meV_per_atom": 0, "magnetic_order": "antiferromagnetic"}, "notes_on_the_results": {"notes": ["The zone's boundary is listed only where a wave doubles the cell. The softest mode there has 48% of its kinetic energy on Pd, 27% on Cu and 25% on O. O moves furthest.", "The forces are those of its calculated antiferromagnetic order at 0 K.", "The remaining notes are on the crystal's structure and ground state.", "Only estimates put some other structures of this formula higher, so one may still be lower. They rest partly on a stored DFT result in VASP's r²SCAN, shifted by a fit to the scale of our DFT code's r²SCAN, and partly on a structure that a learned potential relaxed, and DFT didn't.", "Without a U, the gap in r²SCAN of a compound with moments on an open d shell can be several times too narrow."]}, "run_times": {"this_property": ["Our DFT code, r²SCAN single point, 52 runs (spin-polarised): from 21 s (16 atoms, 288 k-points) to 12 min (64 atoms, 72 k-points) on 16 vCPUs, summing to 2.4 h.", "Our DFT code, PBEsol+U single point, 6 runs (16 atoms, spin-polarised): from 8 s (36 k-points, light settings) to 35 s (256 k-points) on 4 vCPUs (AMD EPYC), summing to 1.8 min.", "Our DFT code, PBEsol+U search for the lowest filling of the orbitals, 2 runs (16 atoms, 18 k-points, spin-polarised, light settings): 6 to 11 s each on 4 vCPUs (AMD EPYC).", "Our DFT code, PBEsol+U relaxation (16 atoms, 48 k-points, spin-polarised, 5 steps): 21 s on 4 vCPUs (AMD EPYC).", "Our DFT code, PBEsol+U relaxation (16 atoms, 108 k-points, spin-polarised, 2 steps): 12 s on 16 vCPUs (AMD EPYC).", "Our DFT code, PBEsol+U single point with band energies, 2 runs (16 atoms, 210 k-points, spin-polarised): 15 s (bands at 32 k-points) and 21 s (bands at 138 k-points) on 16 vCPUs (AMD EPYC).", "Our DFT code, PBEsol+U single point with band energies (16 atoms, 210 k-points, bands at 17 k-points, spin-polarised): 29 s on 4 vCPUs (AMD EPYC).", "Our DFT code, PBEsol+U DFPT permittivity and Born charges with their ground state (16 atoms, 120 k-points, further k-points of its own for the field's response, spin-polarised): 43 s on 16 vCPUs (AMD EPYC).", "phonopy, phonon spectrum and thermal properties from given force constants (8 atoms): 2 s on 4 vCPUs (AMD EPYC).", "phonopy, phonon density of states from given force constants (8 atoms): 2 s on 4 vCPUs (AMD EPYC).", "phonopy, phonon dispersion from given force constants (8 atoms): 1 s on 4 vCPUs (AMD EPYC).", "Together these used 39 vCPU-hours."]}}